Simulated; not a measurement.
{"property": "segregation of a dopant, solute or vacancy to a planar fault", "host": "Cu", "host_structure": "fcc", "fault": "coherent twin boundary on (1 1 1)", "guest": "As on a site of Cu", "series": ["Guests on sites of Cu at the coherent twin boundary on (1 1 1) in fcc Cu"], "definition": "A segregation energy is that of the cell with the guest at a site, less that with it at the reference, 8.3 Å from the fault's middle. A negative one means that the fault binds the guest.", "method": "r²SCAN, with plane waves and PAW, in a fixed periodic cell of 192 sites, in which the faults lie 17 Å apart and the guest 8.8 Å from its images. The learned potential PET-MAD, which knows no charge, relaxed 15 starts, with the guest or its neighbours pushed off each site. r²SCAN relaxed every atom, from each ideal site, keeping each start's symmetry. The plane waves faded out smoothly about a cutoff of 450 eV, with Gaussian smearing of 0.2 eV, and energies are taken to zero width. It was relaxed on 4×4×1 k-points, and its energy is on 7×7×2. The DFT code's search for lower electronic states ran on each final structure, on the coarser mesh, and included magnetic ones. PBEsol and RPBE repeated the main sites as single points on r²SCAN's structures, at 360 and 360 eV. The structures were scaled by 0.997 for PBEsol and 1.027 for RPBE, which brings the pure host to that functional's own volume. There is no spin–orbit coupling, and no vibration or temperature. Neighbours are listed out to 3.08 Å, or to 1.22 times the nearest one's distance if that is more.", "known_errors": "No segregation energy has been checked directly. The changes that they imply in an intrinsic fault's energy missed their check against four measured alloys of Cu and Ag, with 5 to 10% of solute: all fell, as measured, but the median error was 75% (8 mJ/m²), and the three of Cu fell too far. Wider or longer cells, or denser k-meshes, moved the energies of ten substitutional solutes in nonmagnetic elemental metals by 0.005 eV (5%) on average, and at most by 0.02. Larger cells weren't tried in compounds. A search with three times the starts and no symmetry changed one of 13 cases drawn at random, none of them an interstitial, by over 0.01 eV. That was Ni in TiN, by 0.06, which can leave its site in several directions. A metal's expansion is an estimate, corrected by the finer mesh's stress and a guessed stiffness, and can differ by 0.05 Å from its relaxed structure's.", "segregation_energy_on_the_site_nearest_the_fault's_middle_eV": {"r2SCAN": -0.077, "PBEsol": -0.076, "RPBE": -0.061}, "agreement": "The methods agree on the sign. They span 0.016, or 22% of their mean size.", "sites": [{"height_ang": 0.0, "segregation_energy_eV": {"r2SCAN": -0.077, "PBEsol": -0.076, "RPBE": -0.061}, "r2SCAN": {"without_the_guest": {"stacking": "hexagonal", "neighbours_ang": "12 Cu at 2.530", "bader_charge_e": 0.0}, "neighbours_ang": "6 Cu at 2.561, 6 Cu at 2.572", "move_off_the_site_ang": 0.0, "bader_charge_e": -0.38, "segregation_on_the_coarser_mesh_eV": -0.067}}, {"height_ang": -2.07, "segregation_energy_eV": {"r2SCAN": -0.062, "PBEsol": -0.065, "RPBE": -0.048}, "r2SCAN": {"without_the_guest": {"stacking": "cubic", "neighbours_ang": "9 Cu at 2.528, 3 Cu at 2.532", "bader_charge_e": 0.0}, "neighbours_ang": "6 Cu at 2.560, 3 Cu at 2.571, 3 Cu at 2.579", "move_off_the_site_ang": 0.01, "bader_charge_e": -0.38, "segregation_on_the_coarser_mesh_eV": -0.049}}, {"height_ang": -4.13, "segregation_energy_eV": {"r2SCAN": -0.008}, "r2SCAN": {"without_the_guest": {"stacking": "cubic", "neighbours_ang": "12 Cu at 2.528", "bader_charge_e": 0.0}, "neighbours_ang": "6 Cu at 2.561, 6 Cu at 2.573", "move_off_the_site_ang": 0.0, "bader_charge_e": -0.37, "segregation_on_the_coarser_mesh_eV": -0.006}}, {"height_ang": -6.2, "segregation_energy_eV": {"r2SCAN": -0.001}, "r2SCAN": {"without_the_guest": {"stacking": "cubic", "neighbours_ang": "12 Cu at 2.528", "bader_charge_e": 0.0}, "neighbours_ang": "6 Cu at 2.560, 6 Cu at 2.574", "move_off_the_site_ang": 0.0, "bader_charge_e": -0.37, "segregation_on_the_coarser_mesh_eV": -0.008}}, {"height_ang": -8.26, "role": "the reference", "stands_at_eV": 0.0, "r2SCAN": {"without_the_guest": {"stacking": "cubic", "neighbours_ang": "12 Cu at 2.528", "bader_charge_e": 0.0}, "neighbours_ang": "6 Cu at 2.560, 6 Cu at 2.574", "move_off_the_site_ang": 0.0, "bader_charge_e": -0.37}}], "change_in_the_fault's_energy_for_each_percent_of_those_sites_mJ_per_m2": {"about": "It's an estimate for dilute guests spread at random, with no segregation. One part sums the energies on the 5 atomic planes of Cu nearest the fault, and is uncertain by about 0.7, from the reference alone. The other is from the fault's own stress, as each per cent changes the lattice by +0.15%, taken as alike along all axes.", "r2SCAN": -6.1, "its_parts": {"from_the_sites": -6.3, "from_the_lattice": 0.3}}, "relaxation_volume_at_the_reference_from_the_cell's_pressure_r2SCAN_ang3": 5.1, "clean_fault_r2SCAN": {"energy_mJ_per_m2": 24.3, "expansion_along_the_normal_ang": 0.01, "volume_for_each_site_ang3": 11.43}, "perfect_crystal_r2SCAN": {"space_group": "Fm-3m (225)", "unstrained_cell_to_which_the_indices_refer": {"a_ang": 3.576, "b_ang": 3.576, "c_ang": 3.576, "alpha": 90.0, "beta": 90.0, "gamma": 90.0}, "bulk_modulus_at_fixed_shape_and_sites_GPa": 162}, "structures_r2SCAN": {"about": "The atoms are those nearest the guest, in Å from it, with z along the fault's normal.", "cell_ang": [[7.585, -4.379, 0.0], [0.0, 8.759, 0.0], [0.0, 0.0, 33.043]], "at_a_height_of_0.0_ang": ["As 0.000 0.000 0.000", "Cu 1.279 2.219 0.000", "Cu 2.561 -0.001 0.000", "Cu -1.282 -2.217 0.000", "Cu 1.282 -2.217 0.000", "Cu -2.561 -0.001 0.000", "Cu -1.279 2.219 0.000", "Cu -1.281 0.739 -2.104", "Cu -1.281 0.739 2.104", "Cu 0.000 -1.479 -2.104", "Cu 0.000 -1.479 2.104", "Cu 1.281 0.739 -2.104", "Cu 1.281 0.739 2.104", "Cu -2.540 -1.467 -2.090", "Cu -2.540 -1.467 2.090", "Cu 2.540 -1.467 -2.090", "Cu 2.540 -1.467 2.090", "Cu 0.000 2.933 -2.090", "Cu 0.000 2.933 2.090", "Cu 3.790 2.188 0.000", "Cu 0.000 -4.377 0.000", "Cu -3.790 2.188 0.000", "Cu -2.529 2.922 -2.084", "Cu -2.529 2.922 2.084", "Cu 1.266 -3.651 -2.084", "Cu 1.266 -3.651 2.084", "Cu -1.264 -0.730 -4.153", "Cu -1.264 -0.730 4.153", "Cu 0.000 1.460 -4.153", "Cu 0.000 1.460 4.153"], "at_the_reference": ["As 0.000 0.000 0.000", "Cu 1.280 2.217 0.000", "Cu 2.560 0.000 0.000", "Cu -1.280 -2.217 0.000", "Cu 1.280 -2.217 0.000", "Cu -2.560 0.000 0.000", "Cu -1.280 2.217 0.000", "Cu 1.281 0.740 -2.106", "Cu -1.281 -0.740 2.106", "Cu 1.281 -0.740 2.106", "Cu 0.000 -1.479 -2.106", "Cu 0.000 1.479 2.106", "Cu -1.281 0.740 -2.106", "Cu 2.540 1.466 2.089", "Cu -2.540 -1.466 -2.089", "Cu 0.000 -2.933 2.089", "Cu 2.540 -1.466 -2.089", "Cu -2.540 1.466 2.089", "Cu 0.000 2.933 -2.089", "Cu 3.793 2.190 0.000", "Cu 0.000 4.379 0.000", "Cu 3.793 -2.190 0.000", "Cu 2.529 -2.921 2.077", "Cu 1.266 -3.651 -2.077", "Cu -1.266 3.651 2.077", "Cu -2.529 2.921 -2.077", "Cu 1.265 0.730 4.154", "Cu -1.265 -0.730 -4.154", "Cu 0.000 -1.460 4.154", "Cu 1.265 -0.730 -4.154"]}, "run_times": ["r²SCAN relaxation of the perfect crystal, in the DFT code (1 atoms): 12 s on 8 vCPUs (AMD EPYC).", "r²SCAN relaxation of a fault, with single points of it and of the perfect crystal, in the DFT code, in which at least one calculation stopped for want of memory (16 atoms): 551 s on 16 vCPUs (AMD EPYC).", "a search of a guest's sites and forms on the learned potential PET-MAD (192 atoms): 61 s on 16 vCPUs (AMD EPYC).", "r²SCAN runs of the wide cell without a guest, in the DFT code, 2 runs (192 atoms): 68 to 359 s each on 16 vCPUs (AMD EPYC).", "r²SCAN relaxation and single point of a guest at one site, in the DFT code, 5 runs (192 atoms): 1,498 to 1,760 s each on 16 vCPUs (AMD EPYC).", "PBEsol search for the perfect crystal's volume, in the DFT code (1 atoms): 4 s on 8 vCPUs (AMD EPYC).", "PBEsol single points on r²SCAN's structures, in the DFT code, 3 runs (192 atoms): 530 to 1,263 s each on 16 vCPUs (AMD EPYC).", "RPBE search for the perfect crystal's volume, in the DFT code (1 atoms): 6 s on 8 vCPUs (AMD EPYC).", "RPBE single points on r²SCAN's structures, in the DFT code, 3 runs (192 atoms): 543 to 614 s each on 16 vCPUs (AMD EPYC)."]}